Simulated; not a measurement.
{"molecule": "OsI", "what": "How osmium monoiodide ionises, takes up an electron and breaks into ions, in the gas", "formula": "IOs", "about": "Each species is calculated as one molecule in vacuum, in its lowest form found. Molecules are chosen to fill series, and some have never been made.", "series": ["The ions of MI, in the gas", "The ions of OsX, in the gas", "The ions of OsIₙ, in the gas", "Ions by the loss of I from MI, in the gas", "Ions by the loss of X from OsX, in the gas", "Ions by the loss of I from OsIₙ, in the gas"], "method": {"program": "PySCF 2.15.1, with density fitting. Our own code converges most of its orbitals, by direct minimisation, moves the atoms, and does some of its sums in a faster order.", "structures": "Relaxed in ωB97X-D3(BJ) and def2-TZVP (def2-SVP on C and H past 12 atoms), with core potentials beyond Kr, and with diffuse s and p functions for an anion. Differences of its forces gave the harmonic vibrations. Hirshfeld's charges and spins rest on spherical, spin-restricted Hartree–Fock atoms in their ground configurations, with fractional fillings.", "search": "A neutral's shapes, conformers and spins were searched with the learned potential OrbMol-v2, and then with DFT. Each ion was relaxed in its likely spins, first in def2-SVP, from the neutral's structure, from forms that the potential proposed and, with up to 8 atoms, from stretched and bent ones. It's the lowest form that any start reached, even if its bonds changed. Other isomers weren't searched for, and may lie lower.", "energies": "Differences of single points on those structures, with all electrons and scalar relativity (X2C), in x2c-TZVPPall with diffuse s, p and d functions (on H, x2c-TZVPall with a diffuse s). Each electronic state is the lowest found in ωB97X-D3(BJ), and the other methods start from it. Open shells are unrestricted, and so is a singlet where that was found to lower it. The main method is ωB97M-V, whose VV10 term is added after convergence, and B2GP-PLYP is a double hybrid. Each species has the spin that is lowest in ωB97M-V, unless all three other functionals put another lower. PBE0, and r²SCAN more so, tend to spread a hole or an extra electron too widely, which makes such ions too stable. An anion counts only if it holds its electron, in ωB97M-V and at its own structure, since the energy of one that doesn't depends on the basis.", "CCSD(T)": "On BHandHLYP's determinant of the same state, in x2c-QZVPPall with diffuse s to f functions (on H, x2c-TZVPPall with diffuse s and p). The empty orbitals are cut to the natural ones with fillings over about 10⁻⁴, and MP2 adds the rest. The valence is correlated, with the outer core of groups 1 to 12 and the filled d shell of groups 13 and 14. It isn't extrapolated to a complete basis.", "shared_terms": "Every method's value includes the same spin–orbit shift, from two-component X2C with Boettger's screening, in a split-valence basis, with 30% exact and 70% non-collinear Slater exchange, whose spin part is scaled where a transition metal's spin would otherwise change. In tests that scaling itself lowered a state by up to 0.14 eV (2% of an ionisation energy), and which states had it isn't recorded. The shift can also miss much of a degenerate level's lowering, which matters most in small radicals of heavy metals. Adiabatic values and thresholds are for 0 K, with the same unscaled zero-point energies. Vertical ones have none. An affinity is positive where the anion lies below the neutral."}, "checks_against_measurements": ["On 24 measured vertical ionisation energies of transition metals' compounds (d⁰ and d¹⁰ halides and oxides, metallocenes and two carbonyls), ωB97M-V is off by a mean of 0.22 eV (2.3%), which passes the limit of 5% that was set beforehand, as do its trends. It had no case like this one, so this counts as unchecked.", "On 23 measured adiabatic ionisation energies of transition metals' compounds (small oxides, carbonyls, Cp compounds and three monofluorides), ωB97M-V is off by a mean of 0.22 eV (2.9%), which passes the limit of 5% that was set beforehand, as do its trends. It had no case like this one, so this counts as unchecked.", "On 36 measured adiabatic electron affinities of transition metals' compounds (mostly oxides and carbonyls, with only two halides), ωB97M-V is off by a mean of 0.20 eV (9.8%), which passes the limit of 12% that was set beforehand, as do its trends. It had no case like this one, so this counts as unchecked.", "On 14 measured vertical detachment energies (two thirds of them of metal halides' closed-shell anions), ωB97M-V is off by a mean of 0.13 eV (2.7%), but that is too few to judge. It gave no value for 1 more. Its mean signed error is -2.0%, and its largest is 0.22 eV. Its differences between related molecules are 17% off, and 5 of the 5 that are clearly not zero have the right sign. The other methods' mean errors are PBE0-D3(BJ) 11.1% on 14, r²SCAN-D4 15.0% on 14, B2GP-PLYP-D3(BJ) 5.4% on 14, CCSD(T) 1.2% on 14.", "On 16 measured thresholds of dissociative ionisation (of halomethanes, three hydrides and three carbonyls), ωB97M-V is off by a mean of 0.25 eV (2.1%), which passes the limit of 3% that was set beforehand, as do its trends. It had no case like this one, so this counts as unchecked.", "Vertical affinities and the other thresholds have no check of their own."], "check_of_the_search": "120 of these molecules, of up to 25 atoms, were drawn at random and calculated again from other starts, with twice the search. Of 63 main-group ones, 59 kept their ionisation energies and adiabatic affinity within 0.05 eV (about 0.5% of an ionisation energy), and in 1 a value changed by over 0.2 eV or only one search found the ion. Of 57 with a transition metal, 54 kept their ionisation energies and adiabatic affinity within 0.05 eV (about 0.5% of an ionisation energy), and in none a value changed by over 0.2 eV or only one search found the ion.", "check_in_a_second_code": "Psi4 1.11 repeated ωB97M-V's single points for 56 small molecules drawn at random, from its own first guess and with no search for the electronic state. Of 99 adiabatic ionisation energies and affinities, 88 agree within 0.02 eV (about 0.2% of an ionisation energy, or 1% of an affinity), and 9 differ by over 0.1 eV. In 8 of those Psi4's total energies are the higher, as they would be if it stopped in a higher state. The median difference is 0.3 meV. ", "doubts": ["ωB97X-D3(BJ)'s bonds from iodine to heavy atoms are often 1 to 2% shorter than PBE0-D3(BJ)'s, and probably too short and stiff. We estimate that this lowers every method's vertical affinity and detachment energy by about 0.05 eV for each iodine, and by up to 0.3 eV (10 to 17%) in SnI4.", "Some of these results are doubtful; see the notes after them."], "ionisation": {"vertical_ionisation_energy": {"eV": {"ωB97M-V": 8.33, "PBE0-D3(BJ)": 8.07, "r²SCAN-D4": 8.22, "B2GP-PLYP-D3(BJ)": 8.13, "CCSD(T)": 8.07}, "agreement": "They agree on its sign, and span 0.26 eV (3% of ωB97M-V's).", "of_which_eV": {"spin–orbit": 0.3}}, "adiabatic_ionisation_energy": {"eV": {"ωB97M-V": 8.24, "PBE0-D3(BJ)": 8.14, "r²SCAN-D4": 8.19, "B2GP-PLYP-D3(BJ)": 8.12, "CCSD(T)": 8.1}, "agreement": "They agree on its sign, and span 0.14 eV (2% of ωB97M-V's).", "of_which_eV": {"zero-point": 0.0, "spin–orbit": 0.34}}, "the_ion's_relaxation_from_the_neutral's_structure_in_ωB97M-V_eV": -0.13, "the_orbital_that_is_emptied_in_ωB97M-V": {"percent_on": {"Os 5d": 79, "I 5p": 20}, "rms_radius_Å": 1.6, "without_that_electron_it_is_a": "quintet"}}, "attachment": {"vertical_electron_affinity": {"eV": {"ωB97M-V": 1.57, "PBE0-D3(BJ)": 1.7, "r²SCAN-D4": 1.71, "B2GP-PLYP-D3(BJ)": 1.71, "CCSD(T)": 1.82}, "agreement": "They agree on its sign, and span 0.25 eV (16% of ωB97M-V's).", "of_which_eV": {"spin–orbit": -0.3}}, "adiabatic_electron_affinity": {"eV": {"ωB97M-V": 1.78, "PBE0-D3(BJ)": 1.88, "r²SCAN-D4": 1.89, "B2GP-PLYP-D3(BJ)": 1.91, "CCSD(T)": 2.03}, "agreement": "They agree on its sign, and span 0.25 eV (14% of ωB97M-V's).", "of_which_eV": {"zero-point": 0.01, "spin–orbit": -0.3}}, "anion's_vertical_detachment_energy": {"eV": {"ωB97M-V": 1.89, "PBE0-D3(BJ)": 2.0, "r²SCAN-D4": 2.07, "B2GP-PLYP-D3(BJ)": 2.04, "CCSD(T)": 2.14}, "agreement": "They agree on its sign, and span 0.25 eV (13% of ωB97M-V's).", "of_which_eV": {"spin–orbit": -0.33}}, "the_ion's_relaxation_from_the_neutral's_structure_in_ωB97M-V_eV": -0.21, "the_extra_electron's_orbital_in_the_relaxed_anion_in_ωB97M-V": {"percent_on": {"Os 6s": 41, "I 5p": 27, "Os 5d": 18, "beyond the free atoms' filled and partly filled shells": 12}, "rms_radius_Å": 2.3, "without_that_electron_it_is_a": "quartet"}}, "breaking": {"a_threshold_is": "The least energy that an electron has to bring, for two parts at rest in their lowest forms. An ion can appear later than that, since no barrier or rate of breaking is calculated, and attachment happens only at the molecule's resonances, which aren't calculated either. A negative threshold means that the step gives out energy. To break a bond into neutrals or an ion pair, an electron usually has to excite the molecule first, which can take several eV more than the energy given. Only the breaks that are listed were calculated, and another, such as one within a ligand or the loss of H2 or HX, may need less.", "breaks": [{"parts": [{"species": "Os", "name": "osmium atom", "spins": {"Os": "quintet", "Os⁺": "sextet", "Os⁻": "quartet"}, "in_ωB97M-V_eV": {"adiabatic ionisation energy": 8.54, "adiabatic electron affinity": 0.75}}, {"species": "I", "name": "iodine atom", "spins": {"I": "doublet", "I⁺": "triplet", "I⁻": "singlet"}, "in_ωB97M-V_eV": {"adiabatic ionisation energy": 10.32, "adiabatic electron affinity": 2.92}}], "thresholds": [{"bond dissociation energy at 0 K": "OsI → Os + I", "eV": {"ωB97M-V": 2.32, "PBE0-D3(BJ)": 2.58, "r²SCAN-D4": 2.79, "B2GP-PLYP-D3(BJ)": 2.41, "CCSD(T)": 2.21}, "agreement": "They agree on its sign, and span 0.58 eV (25% of ωB97M-V's).", "of_which_eV": {"zero-point": -0.01, "spin–orbit": 0.01}}, {"dissociative ionisation": "e⁻ + OsI → Os⁺ + I + 2 e⁻", "eV": {"ωB97M-V": 10.86, "PBE0-D3(BJ)": 10.76, "r²SCAN-D4": 11.02, "B2GP-PLYP-D3(BJ)": 10.81, "CCSD(T)": 10.55}, "agreement": "They agree on its sign, and span 0.47 eV (4% of ωB97M-V's).", "of_which_eV": {"zero-point": -0.01, "spin–orbit": 0.03}, "dissociation_energy_of_OsI⁺_into_these_in_ωB97M-V_eV": 2.62}, {"dissociative ionisation": "e⁻ + OsI → Os + I⁺ + 2 e⁻", "eV": {"ωB97M-V": 12.65, "PBE0-D3(BJ)": 12.94, "r²SCAN-D4": 13.17, "B2GP-PLYP-D3(BJ)": 12.68, "CCSD(T)": 12.46}, "agreement": "They agree on its sign, and span 0.71 eV (6% of ωB97M-V's).", "of_which_eV": {"zero-point": -0.01, "spin–orbit": -0.2}, "dissociation_energy_of_OsI⁺_into_these_in_ωB97M-V_eV": 4.4}, {"dissociative attachment": "e⁻ + OsI → Os⁻ + I", "eV": {"ωB97M-V": 1.58, "PBE0-D3(BJ)": 1.55, "r²SCAN-D4": 1.62, "B2GP-PLYP-D3(BJ)": 1.52, "CCSD(T)": 1.29}, "agreement": "They agree on its sign, and span 0.33 eV (21% of ωB97M-V's).", "of_which_eV": {"zero-point": -0.01, "spin–orbit": -0.04}, "dissociation_energy_of_OsI⁻_into_these_in_ωB97M-V_eV": 3.36}, {"dissociative attachment": "e⁻ + OsI → Os + I⁻", "eV": {"ωB97M-V": -0.6, "PBE0-D3(BJ)": -0.39, "r²SCAN-D4": -0.22, "B2GP-PLYP-D3(BJ)": -0.5, "CCSD(T)": -0.73}, "agreement": "They agree on its sign, and span 0.51 eV (85% of ωB97M-V's).", "of_which_eV": {"zero-point": -0.01, "spin–orbit": 0.31}, "dissociation_energy_of_OsI⁻_into_these_in_ωB97M-V_eV": 1.18}, {"ion pair": "e⁻ + OsI → Os⁺ + I⁻ + e⁻", "eV": {"ωB97M-V": 7.94, "PBE0-D3(BJ)": 7.79, "r²SCAN-D4": 8.01, "B2GP-PLYP-D3(BJ)": 7.9, "CCSD(T)": 7.61}, "agreement": "They agree on its sign, and span 0.40 eV (5% of ωB97M-V's).", "of_which_eV": {"zero-point": -0.01, "spin–orbit": 0.34}}]}], "notes": ["In ωB97M-V the lowest dissociative ionisation here is e⁻ + OsI → Os⁺ + I + 2 e⁻, at 10.86 eV. It's the lowest in the other methods too.", "In ωB97M-V the lowest dissociative attachment here is e⁻ + OsI → Os + I⁻, at -0.60 eV. It's the lowest in the other methods too."]}, "structures": [{"species": "OsI", "spin": "quartet", "⟨S²⟩_in_ωB97M-V": 3.77, "spins_relaxed": ["doublet", "quartet", "sextet"], "electronic_energies_of_other_low_spins_over_this_one_eV": {"sextet": {"ωB97M-V": 0.2, "PBE0-D3(BJ)": 0.14, "r²SCAN-D4": 0.33, "B2GP-PLYP-D3(BJ)": 0.15}}, "starts_relaxed": {"by the learned potential": 30, "by DFT": 9}, "in_ωB97X-D3(BJ)": {"parts": [{"part": "Os", "count": 1, "Hirshfeld_charge_e": 0.14, "Hirshfeld_spin": 2.9}, {"part": "I", "count": 1, "distances_Å": {"Os–I": 2.481}, "Hirshfeld_charge_e": -0.14, "Hirshfeld_spin": 0.1}], "zero_point_energy_eV": 0.015, "harmonic_wavenumbers_cm⁻¹": "235", "atoms_Å": "Os 0.000 0.000 0.000; I 0.200 0.804 2.339"}}, {"species": "OsI⁺", "spin": "quintet", "⟨S²⟩_in_ωB97M-V": 6.02, "spins_relaxed": ["singlet", "triplet", "quintet", "septet"], "starts_relaxed": {"by DFT": 10}, "in_ωB97X-D3(BJ)": {"parts": [{"part": "Os", "count": 1, "Hirshfeld_charge_e": 0.69, "Hirshfeld_spin": 3.5}, {"part": "I", "count": 1, "distances_Å": {"Os–I": 2.404}, "Hirshfeld_charge_e": 0.32, "Hirshfeld_spin": 0.5}], "zero_point_energy_eV": 0.017, "harmonic_wavenumbers_cm⁻¹": "271", "atoms_Å": "Os 0.000 0.000 0.000; I 0.193 0.819 2.252"}}, {"species": "OsI⁻", "spin": "quintet", "⟨S²⟩_in_ωB97M-V": 6.01, "spins_relaxed": ["singlet", "triplet", "quintet"], "electronic_energies_of_other_low_spins_over_this_one_eV": {"triplet": {"ωB97M-V": 0.52, "PBE0-D3(BJ)": 0.6, "r²SCAN-D4": 0.64, "B2GP-PLYP-D3(BJ)": 0.65, "note": "This is a mixture of spins (⟨S²⟩ is 2.32 in ωB97M-V), so the pure triplet's gap may differ much."}}, "starts_relaxed": {"by DFT": 12}, "in_ωB97X-D3(BJ)": {"parts": [{"part": "Os", "count": 1, "Hirshfeld_charge_e": -0.54, "Hirshfeld_spin": 3.74}, {"part": "I", "count": 1, "distances_Å": {"Os–I": 2.665}, "Hirshfeld_charge_e": -0.46, "Hirshfeld_spin": 0.26}], "zero_point_energy_eV": 0.009, "harmonic_wavenumbers_cm⁻¹": "151", "atoms_Å": "Os 0.000 0.000 0.000; I 0.214 0.908 2.497"}}], "notes_on_the_results": {"doubts": ["The spin–orbit shift, which is only rough for a transition metal's ions, is 0.34 eV for the adiabatic ionisation energy (and over 0.1 eV for the adiabatic electron affinity, the vertical ionisation energy, the vertical electron affinity, the anion's vertical detachment energy and 3 thresholds).", "In r²SCAN-D4, OsI slid away from the electronic state that it started in.", "The lowest state of OsI⁺ at the neutral's structure differs from the neutral's by more than one electron's orbital, so a spectrum's first strong band may be another's.", "The lowest state of OsI⁻ at the neutral's structure differs from the neutral's by more than one electron's orbital, so a spectrum's first strong band may be another's.", "The lowest state of OsI at the anion's structure differs from the anion's by more than one electron's orbital, so a spectrum's first strong band may be another's."]}, "run_times": ["search over shapes, conformers and spins, with the learned potential OrbMol-v2 (2 atoms): 10 s on 4 vCPUs (AMD EPYC).", "ωB97X-D3(BJ) relaxations of a neutral species, with its vibrations, and its single points in four functionals and with spin–orbit coupling, and its ions at that structure, its Hartree–Fock orbitals and its dipole in small fields, in PySCF, 3 runs (1 to 2 atoms): 43 to 1,306 s each on 4 vCPUs (AMD EPYC).", "CCSD(T) in a quadruple-zeta basis, in PySCF, 3 runs (2 atoms): 108 to 295 s each on 8 vCPUs (AMD EPYC).", "ωB97X-D3(BJ) relaxations of a cation, with its vibrations, and its single points in four functionals and with spin–orbit coupling, in PySCF, 3 runs (1 to 2 atoms): 45 to 489 s each on 4 vCPUs (AMD EPYC).", "ωB97X-D3(BJ) relaxations of an anion, with its vibrations, and its single points in four functionals and with spin–orbit coupling, in PySCF, 3 runs (1 to 2 atoms): 39 to 1,085 s each on 4 vCPUs (AMD EPYC).", "CCSD(T) in a quadruple-zeta basis, in PySCF, 6 runs (1 atoms): 11 to 84 s each on 4 vCPUs (AMD EPYC)."]}